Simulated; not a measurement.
{"formula": "Cu2ZnSiSe3S", "space_group": "Cm", "property": "Seebeck coefficient against doping and temperature", "of": {"carriers": "holes"}, "method": {"name": "Boltzmann equation at a constant relaxation time, on HSE06's bands with spin–orbit coupling, as our own script fitted them to its levels and r²SCAN's", "program": "The DFT code and BoltzTraP2 26.3.1", "known_error": "In our tests on 16 doped crystals with gaps under 1 eV in r²SCAN, it missed 66 measured coefficients by 20 μV/K in the median, and nine in ten by under 70."}, "notes": ["BoltzTraP2 interpolated the bands from 467 k-points that symmetry leaves distinct, and misses further points near the edges by about 2 meV.", "Each mass is that of one parabolic band with as many holes and the same conductivity or Seebeck coefficient.", "The values without an axis are for grains of all orientations side by side. In so low a symmetry the axes are the conductivity's principal ones, which are found anew at each doping and temperature.", "While one sign of carrier conducts, the coefficient depends on how the relaxation time changes with energy, and not on its length. The second set of values has scattering in proportion to the density of states, which in doped crystals missed measurements by more, nearly always falling short, and sometimes had the wrong sign.", "Doping only moves the Fermi level in the static crystal's bands, which is crude at 10²¹ per cm³. Phonon drag and polarons are left out, and whether the crystal can be so doped or so heated isn't calculated.", "The remaining notes are on the crystal's structure and ground state.", "r²SCAN puts Cu's and Ag's filled d levels too high, so such a compound's gap is typically 0.6 to 1.1 eV too narrow, and can close."], "caution": "Some of these results are doubtful; see the notes after them.", "values": {"net_doping_per_cm3": [1e+18, 1e+19, 1e+20, 1e+21], "seebeck_coefficient_microvolt_per_K": {"300 K": [468, 278, 134, 73], "600 K": [622, 426, 249, 129], "900 K": [717, 519, 329, 170]}, "seebeck_coefficient_with_scattering_by_density_of_states_microvolt_per_K": {"300 K": [373, 187, 54, 5], "600 K": [497, 302, 128, 32], "900 K": [581, 384, 197, 66]}, "seebeck_coefficient_by_axis_microvolt_per_K": {"best conducting": {"300 K": [456, 265, 117, 75], "600 K": [603, 407, 233, 128], "900 K": [702, 505, 316, 165]}, "second": {"300 K": [481, 290, 136, 67], "600 K": [624, 428, 247, 120], "900 K": [712, 514, 323, 162]}, "third": {"300 K": [502, 321, 188, 75], "600 K": [677, 480, 293, 140], "900 K": [756, 558, 363, 189]}}, "conductivity_over_relaxation_time_1e18_per_ohm_m_s": {"300 K": [0.047, 0.46, 3.9, 31], "600 K": [0.037, 0.37, 3.5, 29], "900 K": [0.031, 0.31, 3.0, 27]}, "conductivity_over_relaxation_time_by_axis_1e18_per_ohm_m_s": {"best conducting": {"300 K": [0.087, 0.84, 6.6, 42], "600 K": [0.061, 0.6, 5.4, 41], "900 K": [0.047, 0.47, 4.5, 37]}, "second": {"300 K": [0.037, 0.37, 3.4, 26], "600 K": [0.031, 0.31, 3.0, 24], "900 K": [0.026, 0.26, 2.5, 22]}, "third": {"300 K": [0.016, 0.16, 1.8, 24], "600 K": [0.02, 0.2, 2.1, 22], "900 K": [0.021, 0.21, 2.1, 21]}}, "undoped_seebeck_coefficient_microvolt_per_K": {"900 K": -608}, "undoped_seebeck_coefficient_with_scattering_by_density_of_states_microvolt_per_K": {"900 K": -966}, "undoped_seebeck_coefficient_by_axis_microvolt_per_K": {"best conducting": {"900 K": -462}, "second": {"900 K": -758}, "third": {"900 K": -634}}, "undoped_conductivity_over_relaxation_time_1e18_per_ohm_m_s": {"900 K": 9e-05}, "undoped_conductivity_over_relaxation_time_by_axis_1e18_per_ohm_m_s": {"best conducting": {"900 K": 0.0001}, "second": {"900 K": 8.6e-05}, "third": {"900 K": 8.1e-05}}, "undoped_carriers_of_each_sign_per_cm3": {"900 K": 580000000000000.0}, "fermi_level_below_the_valence_band_top_eV": {"300 K": [-0.07, -0.01, 0.08, 0.25], "600 K": [-0.22, -0.1, 0.03, 0.22], "900 K": [-0.41, -0.23, -0.04, 0.18]}, "conductivity_mass_in_electron_masses": {"300 K": [0.6, 0.62, 0.71, 0.92], "600 K": [0.76, 0.76, 0.81, 0.98], "900 K": [0.9, 0.9, 0.92, 1.1]}, "seebeck_mass_in_electron_masses": {"300 K": [0.82, 0.85, 1.1, 2.5], "600 K": [1.4, 1.4, 1.6, 2.5], "900 K": [1.9, 1.9, 2.0, 2.5]}, "highest_power_factor_over_relaxation_time_1e10_W_per_m_K2_s": {"300 K": 16, "600 K": 48, "900 K": 77}, "doping_at_that_power_factor_per_cm3": {"300 K": 1e+21, "600 K": 1e+21, "900 K": 1e+21}, "seebeck_coefficient_at_that_power_factor_microvolt_per_K": {"300 K": 73, "600 K": 129, "900 K": 170}, "with_a_coefficient_of_at_least_100_microvolt_per_K": {"highest_power_factor_over_relaxation_time_1e10_W_per_m_K2_s": {"300 K": 8.9}, "doping_at_that_power_factor_per_cm3": {"300 K": 2e+20}, "seebeck_coefficient_at_that_power_factor_microvolt_per_K": {"300 K": 101}}, "gap_of_these_bands_eV": 1.75}, "structure": {"cell": {"a": 7.674, "b": 7.729, "c": 6.656, "beta": 124.82}, "sites": [["Cu", "4b", 0, 0.235, 0], ["Zn", "2a", 0.4854, 0, 0.4802], ["Si", "2a", 0.9984, 0, 0.4817], ["Se", "2a", 0.6321, 0, 0.2303], ["Se", "4b", 0.1197, 0.2372, 0.736], ["S", "2a", 0.1079, 0, 0.2447]], "relaxed_in": "r²SCAN", "starting_structure": "a calculated one from the Open Quantum Materials Database"}, "ground_state": {"method": "r²SCAN", "program": "dft", "energy_above_hull_meV_per_atom": 10, "magnetic_order": "none"}, "notes_on_the_results": {"notes": ["The bands are r²SCAN's, corrected by a fit to HSE06's own levels at 41 k-points. Near the edges the fit misses a point that is left out of it by about 6 meV, on average.", "The bands have a gap of 1.75 eV, against a gap of 0.99 eV in r²SCAN with spin–orbit coupling.", "Within 0.3 eV of their top, the valence bands have maxima at Γ (one valley), at Γ (one valley, 0.10 eV lower) and at the zone-boundary point k = (1, 0, −0.5) (one valley, 0.23 eV lower). Here k is in the reciprocal axes of the conventional cell. Near the valence band's top the fit misses one of HSE06's own levels by 33 meV, so a valley there may be only the fit's, and the holes' masses and coefficients may be well off. Valleys with a barrier of under 15 meV between them count as one.", "The undoped values hang on the gap, and the coefficient above all on the assumption that electrons and holes have the same relaxation time. At 900 K they hold only for a perfect crystal, since a real one's defects can outnumber so few carriers. At 900 K the coefficient can be tens of μV/K off, since the sums count no state over 18 kT from the Fermi level. At 300 and 600 K the gap is too wide for the sums to give them.", "The highest power factor is sought among the dopings of 10¹⁷ to 10²¹ per cm³ that give the coefficient the carriers' own sign, and leave the Fermi level within 0.5 eV of the gap. At 300, 600 and 900 K it is still rising at one of those limits. At 300 K its coefficient is under 100 μV/K in size, so the carriers' own conduction of heat would leave a poor thermoelectric."]}, "run_times": {"this_property": ["r²SCAN+SOC single point with band energies, 7 runs (8 atoms, 60 k-points): from 12 s (bands at 10 k-points) to 64 s (bands at 131 k-points) on 16 vCPUs (AMD EPYC), summing to 3.8 min.", "r²SCAN+SOC single point with band energies (8 atoms, 60 k-points, bands at 4 k-points): 34 s on 4 vCPUs (AMD EPYC).", "Gaussian-process model of a hybrid's correction to the bands, 3 runs: 2 to 3 s each on 4 vCPUs (AMD EPYC), summing to 8 s.", "HSE06+SOC single point with band energies, 2 runs (8 atoms, 3×3×3 k-mesh, light settings): 3.0 min (bands at 13 k-points) and 3.4 min (bands at 18 k-points) on 16 vCPUs (AMD EPYC).", "BoltzTraP2, band interpolation and Boltzmann transport (8 atoms, 10 bands, 467 irreducible k-points): 25 s on 4 vCPUs (AMD EPYC).", "BoltzTraP2, band interpolation and search for valleys (8 atoms, 10 bands, 467 irreducible k-points): 23 s on 4 vCPUs (AMD EPYC).", "Together these used 2.8 vCPU-hours."]}}